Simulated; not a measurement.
{"property": "hyperfine couplings of a paramagnetic defect, as ESR and ENDOR would see them", "host": "wurtzite GaN", "formula": "GaN", "defect": "Be on a site of Ga next to Be on a site of Ga", "symbol": "Be_Ga–Be_Ga", "charge": -1, "spin_S": "1/2", "method": "Every coupling is calculated by DFT, and not measured, in the plane-wave PAW program VASP 6.6.1 (a patched build), with the tensors as in Szász, Hornos, Marsman and Gali (Phys. Rev. B 88, 075202). Each is under its method's name: the screened hybrid HSE06; DD-PBE0, an unscreened hybrid with a share of 1/ε∞ = 0.184 of exact exchange (with ε∞ from r²SCAN in our DFT code); the meta-GGA r²SCAN; or the GGA PBEsol. With less exact exchange a trapped carrier tends to spread further. The cell has 156 sites, on r²SCAN's lattice from our DFT code, with the Γ point alone, a cutoff of 405 eV and the PAW files Be_sv, Ga_d_GW and N. The starting structure and the spin came from an earlier search over sites, shapes and spins, in r²SCAN and HSE06 in our DFT code. HSE06 relaxed it at that spin, aiming at forces under 0.05 eV/Å. Each method was then made self-consistent at that one structure and spin, from HSE06's orbitals. To show the one k-point's error, which is probably smaller in the hybrids, PBEsol was also run on a 2×2×2 Monkhorst–Pack mesh. The contact term includes VASP's perturbative term for the core's polarisation at N, which VASP finds with a GGA's potential in every method. It leaves out the frozen core's polarisation at Ga. The calculation is scalar-relativistic, with no spin–orbit coupling, and so has no g shift and no orbital term. It has no vibrations either. Nuclear spins, moments and abundances are from EasySpin's table, after Stone (IAEA INDC(NDS)-0658 and 0650).", "lab_check": "For nuclei other than transition-metal guests' own, the method passed its check against 73 measured couplings of 45 centres: HSE06's median error in a coupling's size was 7%, with 65 within 30%. DD-PBE0's was 7%, r²SCAN's 10% and PBEsol's 19%. HSE06's median error in 16 measured quadrupole couplings' sizes was 8%, and 58 of 71 centres had the point group of their source's model. Signs weren't checked, and many of the measured values were read from abstracts or from others' tables. Another 8 measured centres have no finished calculation.", "known_error": "In tests in HSE06 on a few centres, the largest coupling of the atom with the most spin changed by up to 7% in a cell twice as large (5 centres, in SiC, AlN, Si₃N₄ and HfO₂), by up to 3% with a higher cutoff and finer grids (9 centres), and by under 1% when relaxed further (10). In the first two of those tests, weaker couplings changed by up to 11% and 6%. All of those were at the Γ point. For five more centres in smaller cells of InGaZnO₄, In₂O₃ and ZnO, three of them at a mean-value point, the higher cutoff and finer grids changed none by over 4%. In narrower gaps the spin reaches further, and the errors are larger: for Se⁺ in Si, in PBEsol, 512 sites on a mesh changed the nearest Si's coupling by about 20%, and a weaker one by over a factor of two. Each PAW file was tested on a few small radicals or free ions, against all-electron X2C in PySCF in the same functional, with the coupling's operator by our own code. Each isotope below has VASP's error in a for the worst test with s-like spin, and for the worst with pure p or d spin, whose a comes from polarisation alone, where there was such a test. Those errors are percentages of the all-electron HSE06 value, and a positive one lies on the side away from zero. With p or d spin, much of r²SCAN's and PBEsol's difference from HSE06 in a is this error in the core's treatment, so b and the atoms' spins compare the functionals more fairly. The field gradients weren't tested in that way. Quadrupole couplings of B, Zn, Ga, Ge and In may be somewhat off. Searching 61 defects again, with three times the random moves, found a lower state at 7 of their 183 stable charges (4%).", "definitions": "Couplings are for H = S·A·I, with the state's whole spin S, and include the sign of the isotope's magnetic moment. The isotropic part a is the contact term. The axial part b is half of the dipolar principal value of largest size, so an axial tensor has a + 2b along its axis and a − b across it. At g = 2, 28.0 MHz splits a line by 1 mT. Vzz is the electric field gradient's principal value of largest size, and η is |Vxx − Vyy|/|Vzz|. In the methods other than HSE06, b and Vzz are from the principal values whose axes lie nearest to HSE06's. An atom's spin is the net spin, in electrons, of all the space that is nearer to it than to any other atom, so a vacancy's is shared among its neighbours. The parts by angular momentum are those within its PAW sphere, which misses much of a diffuse orbital and can take in some of a neighbour's. Places are in Å from the defect's middle. They and the axes are in the Cartesian frame of the primitive cell below. A small v is a vacancy.", "notes": ["The quadrupole coupling of Be may be somewhat too large, through its PAW file.", "In r²SCAN the a of Be is a little rough. "], "structure_in_HSE06": {"in_words": "One Be lies 0.44 Å from a 4-fold site of Ga, with 3 N at 1.70 to 1.72 Å. One Be lies on a 4-fold site of Ga, with 4 N at 1.77 to 1.83 Å. Those two atoms are 3.60 Å apart.", "atoms_as_element_x_y_z_spin": ["Be 0.82 -0.47 -1.53 0.01", "Be -0.82 0.47 1.53 -0.01", "N -0.64 0.37 -1.73 0.01", "N 2.30 0.38 -1.72 0.01", "N 0.83 -2.18 -1.72 0.01", "N 0.69 -0.40 1.18 0.82", "N -2.26 -0.41 0.91 0.00", "N -0.77 2.16 0.91 0.00", "N -0.77 0.45 3.37 0.06"]}, "spin_on_all_atoms_by_element": {"HSE06": {"Be": 0.01, "Ga": 0.0, "N": 1.0}, "DD-PBE0": {"Be": 0.01, "Ga": 0.0, "N": 0.99}, "r²SCAN": {"Be": 0.0, "Ga": -0.01, "N": 1.01}, "PBEsol": {"Be": 0.01, "Ga": 0.01, "N": 0.98}, "PBEsol on the mesh": {"Be": 0.01, "Ga": 0.02, "N": 0.97}}, "isotopes": {"⁹Be": {"I": "3/2", "γ/2π_MHz/T": -5.983, "Q_barn": 0.0529, "natural_abundance_percent": 100.0, "tests_on_radicals": {"with s-like spin": {"all_electron_a_in_HSE06_MHz": -180, "VASP's_error_percent": {"HSE06": 0, "r²SCAN": -8, "PBEsol": 1}}, "VASP's_error_in_b_in_HSE06_percent": -4}}, "⁶⁹Ga": {"I": "3/2", "γ/2π_MHz/T": 10.248, "Q_barn": 0.171, "natural_abundance_percent": 60.108, "tests_on_radicals": {"with s-like spin": {"all_electron_a_in_HSE06_MHz": 1783, "VASP's_error_percent": {"HSE06": -1, "r²SCAN": -3, "PBEsol": 0}}, "with pure p spin": {"all_electron_a_in_HSE06_MHz": -310, "VASP's_error_percent": {"HSE06": 22, "r²SCAN": 31, "PBEsol": 5}}, "VASP's_error_in_b_in_HSE06_percent": -2}}, "¹⁴N": {"I": "1", "γ/2π_MHz/T": 3.078, "Q_barn": 0.02044, "natural_abundance_percent": 99.632, "tests_on_radicals": {"with s-like spin": {"all_electron_a_in_HSE06_MHz": 127, "VASP's_error_percent": {"HSE06": 2, "r²SCAN": 13, "PBEsol": 5}}, "with pure p spin": {"all_electron_a_in_HSE06_MHz": 26.2, "VASP's_error_percent": {"HSE06": 6, "r²SCAN": 67, "PBEsol": 22}}, "VASP's_error_in_b_in_HSE06_percent": 3}}}, "about_the_shells": "No symmetry was imposed on the runs. The approximate point group has those of the crystal's operations that keep the nearby atoms within 0.07 Å (0.2 Å in a flexible network, if its bonds match), and the main spins and their couplings within 15%, in HSE06 or on a mesh if one was run. Spins and tensors are averaged over it, since the supercell and its k-point often have less symmetry than the defect. Where they split like nuclei by more than that, the group found is too low. A shell is the nuclei of one element that lie about as far from the defect's middle and whose principal values match within about 5% of the largest, by symmetry or by chance. Its values are their mean, and its place, neighbours and axis are those of one of them. Only the defect's own atoms, those with the most spin and the most strongly coupled are given, and none that lies nearly as close to the defect's image in the next cell. The values are for one frozen structure, whose spin can be gathered on fewer atoms than ESR finds. A real centre that hops or tunnels between like distortions shows their average, and one on another of the host's sites may differ.", "approximate_point_group": "Cs", "shells": [{"nucleus": "⁹Be", "count": 1, "role": "the defect's own", "place_Å": "-0.82 0.47 1.53", "from_the_nearest_atom_with_the_most_spin_Å": 1.77, "neighbours": "4 N at 1.77 to 1.83 Å", "spin_on_each_atom": {"HSE06": -0.006, "DD-PBE0": -0.005, "r²SCAN": -0.008, "PBEsol": -0.003, "PBEsol on the mesh": -0.003}, "spin_in_its_sphere_in_HSE06": {"s": -0.003, "p": -0.007}, "isotropic_a_MHz": {"HSE06": 4.21, "DD-PBE0": 4.03, "r²SCAN": 4.8, "PBEsol": 3.23, "PBEsol on the mesh": 3.3}, "axial_b_MHz": {"HSE06": -1.12, "DD-PBE0": -1.09, "r²SCAN": -1.04, "PBEsol": -0.86, "PBEsol on the mesh": -0.9}, "principal_values_in_HSE06_MHz": [5.6, 5.06, 1.96], "axis_of_b_in_HSE06": "0.86 -0.50 -0.14", "quadrupole_coupling_eQVzz/h_MHz": {"HSE06": 0.25, "DD-PBE0": 0.25, "r²SCAN": 0.24, "PBEsol": 0.26, "PBEsol on the mesh": 0.26}}, {"nucleus": "⁹Be", "count": 1, "role": "the defect's own", "place_Å": "0.82 -0.47 -1.53", "from_the_nearest_atom_with_the_most_spin_Å": 2.71, "neighbours": "3 N at 1.70 to 1.72 Å", "spin_on_each_atom": {"HSE06": 0.011, "DD-PBE0": 0.011, "r²SCAN": 0.008, "PBEsol": 0.011, "PBEsol on the mesh": 0.011}, "spin_in_its_sphere_in_HSE06": {"s": -0.001}, "isotropic_a_MHz": {"HSE06": 1.29, "DD-PBE0": 1.15, "r²SCAN": 1.81, "PBEsol": 0.1, "PBEsol on the mesh": 0.14}, "axial_b_MHz": {"HSE06": -0.61, "DD-PBE0": -0.59, "r²SCAN": -0.54, "PBEsol": -0.47, "PBEsol on the mesh": -0.49}, "principal_values_in_HSE06_MHz": [1.91, 1.89, 0.08], "axis_of_b_in_HSE06": "-0.04 0.02 1.00", "quadrupole_coupling_eQVzz/h_MHz": {"HSE06": 2.13, "DD-PBE0": 2.11, "r²SCAN": 2.04, "PBEsol": 2.0, "PBEsol on the mesh": 2.01}, "η_in_HSE06": 0.04}, {"nucleus": "⁶⁹Ga", "count": 2, "place_Å": "2.39 0.46 1.51", "from_the_nearest_atom_with_the_most_spin_Å": 1.94, "neighbours": "4 N at 1.93 to 1.96 Å", "spin_on_each_atom": {"HSE06": -0.004, "DD-PBE0": -0.004, "r²SCAN": -0.006, "PBEsol": -0.002, "PBEsol on the mesh": -0.002}, "spin_in_its_sphere_in_HSE06": {"s": -0.006, "p": -0.011, "d": 0.009}, "isotropic_a_MHz": {"HSE06": -108, "DD-PBE0": -103, "r²SCAN": -111, "PBEsol": -92.2, "PBEsol on the mesh": -91.9}, "axial_b_MHz": {"HSE06": 1.49, "DD-PBE0": 1.36, "r²SCAN": 1.53, "PBEsol": 1.66, "PBEsol on the mesh": 1.62}, "principal_values_in_HSE06_MHz": [-110, -109, -105], "axis_of_b_in_HSE06": "-0.52 -0.16 0.84", "quadrupole_coupling_eQVzz/h_MHz": {"HSE06": 11.0, "DD-PBE0": 11.0, "r²SCAN": 11.0, "PBEsol": 11.3, "PBEsol on the mesh": 11.2}, "η_in_HSE06": 0.75}, {"nucleus": "¹⁴N", "count": 1, "role": "the one with the most spin in HSE06", "place_Å": "0.69 -0.40 1.18", "neighbours": "1 Be at 1.77 Å and 2 Ga at 1.94 Å", "spin_on_each_atom": {"HSE06": 0.82, "DD-PBE0": 0.798, "r²SCAN": 0.788, "PBEsol": 0.666, "PBEsol on the mesh": 0.685}, "spin_in_its_sphere_in_HSE06": {"s": 0.02, "p": 0.524}, "isotropic_a_MHz": {"HSE06": 27.2, "DD-PBE0": 24.9, "r²SCAN": 51.4, "PBEsol": 18.8, "PBEsol on the mesh": 19.3}, "core's_part_of_a_in_HSE06_MHz": -38.0, "axial_b_MHz": {"HSE06": 37.3, "DD-PBE0": 36.6, "r²SCAN": 36.5, "PBEsol": 30.2, "PBEsol on the mesh": 31.0}, "principal_values_in_HSE06_MHz": [102, -10.3, -9.84], "axis_of_b_in_HSE06": "-0.02 0.01 1.00", "quadrupole_coupling_eQVzz/h_MHz": {"HSE06": 4.8, "DD-PBE0": 4.66, "r²SCAN": 4.5, "PBEsol": 3.62, "PBEsol on the mesh": 3.77}, "η_in_HSE06": 0.24}, {"nucleus": "¹⁴N", "count": 1, "place_Å": "-0.77 0.45 3.37", "from_the_nearest_atom_with_the_most_spin_Å": 2.76, "neighbours": "1 Be at 1.83 Å and 3 Ga at 1.93 Å", "spin_on_each_atom": {"HSE06": 0.058, "DD-PBE0": 0.063, "r²SCAN": 0.067, "PBEsol": 0.084, "PBEsol on the mesh": 0.084}, "spin_in_its_sphere_in_HSE06": {"s": 0.005, "p": 0.042}, "isotropic_a_MHz": {"HSE06": 12.5, "DD-PBE0": 12.4, "r²SCAN": 14.1, "PBEsol": 12.2, "PBEsol on the mesh": 12.0}, "core's_part_of_a_in_HSE06_MHz": -2.9, "axial_b_MHz": {"HSE06": 3.15, "DD-PBE0": 3.39, "r²SCAN": 3.6, "PBEsol": 4.26, "PBEsol on the mesh": 4.23}, "principal_values_in_HSE06_MHz": [18.8, 9.42, 9.36], "axis_of_b_in_HSE06": "-0.51 0.30 0.81", "quadrupole_coupling_eQVzz/h_MHz": {"HSE06": -0.69, "DD-PBE0": -0.68, "r²SCAN": -0.69, "PBEsol": -0.56, "PBEsol on the mesh": -0.61}, "η_in_HSE06": 0.32}, {"nucleus": "⁶⁹Ga", "count": 1, "place_Å": "0.79 -0.46 4.05", "from_the_nearest_atom_with_the_most_spin_Å": 2.88, "neighbours": "4 N at 1.93 to 1.98 Å", "spin_on_each_atom": {"HSE06": -0.002, "DD-PBE0": -0.002, "r²SCAN": -0.003, "PBEsol": -0.002, "PBEsol on the mesh": -0.001}, "spin_in_its_sphere_in_HSE06": {"s": -0.001, "p": -0.003}, "isotropic_a_MHz": {"HSE06": -7.78, "DD-PBE0": -7.11, "r²SCAN": -8.83, "PBEsol": -11.0, "PBEsol on the mesh": -8.89}, "axial_b_MHz": {"HSE06": 0.27, "DD-PBE0": 0.27, "r²SCAN": 0.18, "PBEsol": 0.41, "PBEsol on the mesh": 0.47}, "principal_values_in_HSE06_MHz": [-8.12, -7.97, -7.25], "axis_of_b_in_HSE06": "-0.12 0.07 0.99", "quadrupole_coupling_eQVzz/h_MHz": {"HSE06": -11.5, "DD-PBE0": -11.3, "r²SCAN": -11.1, "PBEsol": -10.5, "PBEsol on the mesh": -10.5}, "η_in_HSE06": 0.71}, {"nucleus": "¹⁴N", "count": 2, "place_Å": "2.43 0.45 3.47", "from_the_nearest_atom_with_the_most_spin_Å": 3.0, "neighbours": "4 Ga at 1.94 to 1.96 Å", "spin_on_each_atom": {"HSE06": 0.03, "DD-PBE0": 0.032, "r²SCAN": 0.034, "PBEsol": 0.04, "PBEsol on the mesh": 0.039}, "spin_in_its_sphere_in_HSE06": {"s": 0.002, "p": 0.022}, "isotropic_a_MHz": {"HSE06": 3.7, "DD-PBE0": 3.45, "r²SCAN": 4.25, "PBEsol": 3.0, "PBEsol on the mesh": 2.89}, "core's_part_of_a_in_HSE06_MHz": -1.66, "axial_b_MHz": {"HSE06": 1.79, "DD-PBE0": 1.88, "r²SCAN": 2.02, "PBEsol": 2.2, "PBEsol on the mesh": 2.12}, "principal_values_in_HSE06_MHz": [7.28, 1.92, 1.89], "axis_of_b_in_HSE06": "0.43 0.24 0.87", "quadrupole_coupling_eQVzz/h_MHz": {"HSE06": -0.11, "DD-PBE0": -0.11, "r²SCAN": -0.12, "PBEsol": -0.14, "PBEsol on the mesh": -0.12}, "η_in_HSE06": 0.72}, {"nucleus": "⁶⁹Ga", "count": 1, "place_Å": "-0.76 0.44 -3.68", "from_the_nearest_atom_with_the_most_spin_Å": 5.13, "neighbours": "4 N at 1.95 Å", "spin_on_each_atom": {"HSE06": 0.002, "DD-PBE0": 0.002, "r²SCAN": 0.002, "PBEsol": 0.003, "PBEsol on the mesh": 0.003}, "spin_in_its_sphere_in_HSE06": {"p": 0.002, "d": 0.001}, "isotropic_a_MHz": {"PBEsol": 2.04, "PBEsol on the mesh": 4.22}, "axial_b_MHz": {"HSE06": 1.27, "DD-PBE0": 1.4, "r²SCAN": 1.59, "PBEsol": 2.04, "PBEsol on the mesh": 1.96}, "principal_values_in_HSE06_MHz": [5.09, 1.33, 1.24], "axis_of_b_in_HSE06": "-0.04 0.02 1.00", "quadrupole_coupling_eQVzz/h_MHz": {"HSE06": -4.18, "DD-PBE0": -4.05, "r²SCAN": -3.85, "PBEsol": -3.64, "PBEsol on the mesh": -3.59}, "η_in_HSE06": 0.15}], "agreement_between_methods": {"about": "Each is against HSE06. The overlap is 1 − Σ|s − s′|/Σ(|s| + |s′|) over all atoms, and is 1 where their spins are the same. The counts and the mean are over the shells above that have a principal value of 5 MHz or more in HSE06, and the mean is of the changes' sizes, in the principal value whose axis lies nearest to that of HSE06's largest.", "DD-PBE0": {"overlap_of_the_atoms'_spins": 0.98, "shells_with_the_same_sign_of_a": "7 of 7", "same_strongest_shell": true, "mean_change_in_the_largest_principal_value_percent": 4}, "r²SCAN": {"overlap_of_the_atoms'_spins": 0.96, "shells_with_the_same_sign_of_a": "7 of 7", "same_strongest_shell": false, "mean_change_in_the_largest_principal_value_percent": 12}, "PBEsol": {"overlap_of_the_atoms'_spins": 0.85, "shells_with_the_same_sign_of_a": "7 of 7", "same_strongest_shell": true, "mean_change_in_the_largest_principal_value_percent": 18}}, "host_crystal": {"space_group": "P6_3mc", "primitive_cell_Å": ["3.1839 0.0000 0.0000", "-1.5920 2.7574 0.0000", "0.0000 0.0000 5.1846"], "supercell_matrix": [[3, -1, 1], [-2, -3, 2], [1, -2, -2]], "nearest_image_Å": 12.6}, "run_times": ["a rough start in PBEsol or PBEsol+U, an HSE06 relaxation, and the couplings in HSE06 and then in the three other methods, and in PBEsol on a mesh, in VASP (156 atoms): 11,917 s on 32 vCPUs (AMD EPYC)."]}